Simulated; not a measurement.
{"formula": "NaH2F3", "space_group": "Pnma", "property": "effective masses", "method": {"name": "r²SCAN without spin–orbit coupling or phonons, as the bare bands' conductivity masses, averaged over each edge's carriers at 300 K", "program": "The DFT code and BoltzTraP2 26.3.1", "known_error": "We have no test on bands as narrow as its holes', whose masses depend strongly on the functional, and whose real carriers often hop as small polarons, while in our tests the electrons' masses of 12 semiconductors were 8% off HSE06's."}, "notes": ["A carrier's mass is the harmonic mean over directions.", "The distance to the next band is the least at one k-point, among the states within 0.1 eV of the edge.", "Values are capped at 50 mₑ. A heavier mass is only rough, and the interpolation's noise can make it far too light.", "Coordinates of k are in the reciprocal axes of the conventional cell.", "The remaining notes are on the crystal's structure and ground state.", "The gap of a halide in r²SCAN is typically 25 to 35% too narrow, by our tests."], "values": {"electron_mass_mₑ": 0.62, "electron_masses_by_direction_mₑ": {"along a": 0.61, "along c": 0.62, "along b": 0.64}, "electron_density_of_states_mass_mₑ": 0.62, "effective_density_of_conduction_states_at_300_K_per_cm3": 1.2e+19, "conduction_bottom_at": "Γ", "distance_to_the_next_conduction_band_eV": 1.32, "hole_mass_mₑ": 11, "hole_masses_by_direction_mₑ": {"along b": 4.3, "along a": 40, "along c": "over 50"}, "hole_density_of_states_mass_mₑ": 17, "effective_density_of_valence_states_at_300_K_per_cm3": 1.7e+21, "valence_top_at": "zone-boundary point k = (0.5, 0, 0)", "distance_to_the_next_valence_band_eV": 0.0}, "structure": {"cell": {"a": 7.886, "b": 3.429, "c": 9.627}, "sites": [["Na", "4c", 0.1215, 0.25, 0.2287], ["H", "4c", 0.1, 0.25, 0.6137], ["H", "4c", 0.3207, 0.25, 0.4663], ["F", "4c", 0.2718, 0.25, 0.598], ["F", "4c", 0.3584, 0.25, 0.3659], ["F", "4c", 0.4758, 0.25, 0.8661]], "relaxed_in": "r²SCAN", "starting_structure": "a calculated one from the Open Quantum Materials Database"}, "ground_state": {"method": "r²SCAN", "program": "dft", "energy_above_hull_meV_per_atom": 0, "magnetic_order": "none"}, "notes_on_the_results": {"notes": ["The valence band comes within 0.02 eV of its top at Γ too.", "Holes, whose edge lies at the zone-boundary point k = (0.5, 0, 0): 4.28 mₑ along b, 40.3 along a and 120 along c, with a harmonic mean of 11.2. Their band comes within 0.02 eV of that edge at Γ, where the gap counts as direct. Their density-of-states mass, with all bands and valleys, is 16.5 mₑ. Two bands meet at the edge, to within 5 meV."]}, "run_times": {"this_property": ["r²SCAN single point with band energies, 5 runs (24 atoms, 40 k-points): from 8 s (bands at 88 k-points) to 19 s (bands at 320 k-points) on 16 vCPUs (Intel Xeon), summing to 72 s.", "r²SCAN single point with band energies (24 atoms, 40 k-points, bands at 1 k-point): 11 s on 4 vCPUs (Intel Xeon).", "BoltzTraP2, band interpolation and Boltzmann transport (24 atoms, 17 bands, 232 irreducible k-points): 7 s on 4 vCPUs (AMD EPYC).", "Together these used 20 vCPU-minutes."]}}